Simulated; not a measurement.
{"film": "Mo", "face": "Mo(321)", "precursor": "Mo(CO)6", "co_reactants": ["HCOOH"], "about": "A calculated cycle of thermal atomic layer deposition (ALD), in growth on one face of the film itself, so it says nothing of nucleation on another material. Its values are calculated, and use a measurement only where they say so. The precursor and the process may never have been tried, and volatility wasn't calculated. * marks an adsorbed species, (g) a gas and (s) a solid. Formulas show which atoms are joined, and no multiple bonds.", "caveat": "In rev-vdW-DF2's tests of this slab with Cl, CO and an adatom, a finer k-mesh than the energies' moved an energy of adsorption by up to 0.02 eV (0.9%), a wider cell (where the site was the same) by 0.010 eV (0.5%), and more held layers by 0.007 eV (0.4%), where the percentages are of those energies' mean size.", "series": ["Thermal ALD on Mo(321) with HCOOH, in which the metal's precursor changes", "Thermal ALD on Mo(321) from Mo(CO)6, in which the co-reactant changes", "Thermal ALD from Mo(CO)6 and HCOOH, in which the film or its face changes"], "conditions": "Mo(CO)6 at 10 Pa for 2 s, then HCOOH at 100 Pa for 10 s, each followed by 5 s in vacuum.", "method": {"slab": "The slab was cut from the crystal at rev-vdW-DF2's lattice (a = 3.149 Å), and is 8.2 Å thick, with its lowest 45% of atoms held. It has narrow (110) terraces, between close-packed steps.", "dft": "Plane-wave PAW DFT in our DFT code. Each adsorbed fragment and each step was calculated alone on a slab about 11 to 14 Å wide. Learned potentials proposed poses and paths, and rev-vdW-DF2 gave the structures and the adsorbates' harmonic vibrations. r²SCAN+rVV10, optB88-vdW and RPBE are single points on those. optB88-vdW is close kin to rev-vdW-DF2, so their agreement shows little. RPBE has no dispersion, and can leave a molecule unbound on those structures, which acts as a false barrier to its landing, so its kinetics means little for bulky precursors.", "network": "The steps were listed by rule: the loss of each ligand, the scissions of small fragments, chosen transfers of H and of ligands, and the ways to volatile products. A step outside that list may be faster. A metal complex or silane that any of our cycles doses is taken only in the pose in which it lands, even where a step makes it on the face. Some have a form that is lower by 0.2 to about 2 eV, so such a step can be far too slow. No step here joins C* to C2*, which can matter. ", "rates": "Harmonic transition-state theory, on the adsorbates' own modes less a saddle's lowest, with those under 50 cm⁻¹ raised to that, and ideal gases with their full entropy. There's no tunnelling, and equivalent paths count once. Diffusion and a molecule's landing in its adsorbed state are assumed to have no barrier. An atom joins or leaves a solid, with no barrier, as a bare adatom. On a flat face a lone one usually lies well above the solid, so the last ligand may leave more easily at a real step or island. A metal atom can also do so with one of the face's O, as at a kink, and in a further run with one halogen. Either can give etching, which may or may not be real. Where DFT's layers of a compound film's own elements, or of Al or Zn, gather into islands, atoms also pass straight between those and the solids, which can speed etching as well as growth, though a step's values are a lone adatom's. Other atoms first have to leave theirs.", "simulation": "Our own mean-field rate equations, with 15 sites a nm² and nothing fitted to measurements, ran from the clean face for up to 100 cycles. Residues can go on building up for thousands, so even a growth that isn't marked as still changing may later fall, or stop. By-products never return, one with a metal, Si or B but no C or H leaves no faster than its vapour pressure in that functional allows (where it isn't also a reactant, and the calculated solids and 100 Pa of O2 can make it up; RPBE's is often many powers of ten above the others', and can give false etching), and the face keeps its structure. In a cycle, residues stay on top and block the face, and a solid that their chemical potentials favour is only noted. The precursor was also run by itself, on the steps that all its cycles on this face share, and once more with its metal's carbides, nitrides, oxides and phosphides free to grow and one atomic layer of the film within reach. Any carbon of its own can also become graphite, with no barrier, in a third such run, and in no other. In those three its own O, and its N except on a nitride, are crowded as its other fragments are. No other solid has a surface of its own, so the model can miss the growth of an oxide that ends a real window. The cycles ended sooner only where they repeated exactly, or were very slow to integrate. Any others are marked as still changing if their deposit varied by over 5% plus 0.005 atoms a nm² in the last 30, unless they swing. A swing's mean can depend on the time steps. Bare foreign adatoms that are under 1e-20 a site name no solid, unless the face also holds islands of them, or bare carbon chains.", "crowding": "A fragment's binding weakens as in DFT's layers of it, or of one with the same two or more atoms other than H, and steeply beyond the densest, which a small cell can make too sharp for a large ligand. Any other, and NH3, is raised by the layer's spreading pressure times its van der Waals footprint, and if it's volatile by at most its binding. Any attraction in DFT's layers is left out, unless single atoms gather into islands. A gas with a calculated vapour pressure counts as volatile above 1e-4 Pa, a sharp switch that can itself start or stop the growth. Only this cycle's own layers lend their curves, so another cycle on this face may crowd the same fragment differently. A molecule that may lie on top of the layer takes almost no room, so one that evaporates slowly can pile up past a layer. A metal complex's saddle is raised as its reactants are, and any other by the mean of its two sides. There are no hydrogen bonds between unlike species, so NH3 and H2O are hindered too much. In 5678 of our rev-vdW-DF2 calculations of a fragment or a saddle in a layer of another, made after this rule was chosen, the mean rise was 0.52 eV, and 0.80 eV by this rule, whose mean error was 0.50 eV (77% of the rises' mean size). 40% of those layers were of O, CO, Cl or F, and 75% on pure metals. A full layer can jam, since a step's products need their whole size in it, which can give a false lack of growth. Growth can be very sensitive to those sizes: making one residue 7% smaller cut one cycle's a hundredfold, and giving fragments that differ only in H their own sizes, in place of one, moved some onsets by over 200 K, in several functionals alike. The model also assumes that H crowds only H, that bare metal atoms crowd only each other, that a co-reactant's own O, N, halogen, Si, B, Al or Zn species crowd only each other (but for O beside a halide or oxide precursor), and that all the rest crowd each other. In DFT's layers those groups do crowd each other. The assumption stands in for a real layer's defects and for reactions on top of it, so the groups' amounts can add up to more than a real face holds. One further run has a single group."}, "checks_against_measurements": ["This model missed our pass mark against published processes (70% of each outcome right, and temperatures within 50 K, better than guessing their median and 75% in order). So did an earlier version, whose cases guided its changes. It ran at its own doses, on flat faces, and is fitted to no case, but wasn't built blind to any. Growth counted, self-limited or not, at any temperature that the paper tried, unless one foreign solid stayed favoured. The figures are rev-vdW-DF2's. Its new cases are too few for a pass. Of 6 processes that grew the metal, it grew it in 3, but all of those are just old cases with one more dose. In 6 that grew an oxide or a nitride, it grew no metal, but nothing else either. For 7 precursors, its temperatures of decomposition were a mean 219 K from the published ones (42% of the absolute temperature; +162 K with its sign), or 120 K (23%; +40 K) if their carbon can become graphite, against 85 K for guessing their median. Many of the published ones are only upper bounds, and one is disputed. On the old cases, which are no test of the changes, it grew the metal in 19 of the 24 that did (RPBE in 4, and rev-vdW-DF2 in 2 if every adsorbate crowds every other), and wrongly in 3 of the 11 that didn't. It was off by 78 K (16%; +58 K) in 18 lowest reported temperatures of growth, against 47 K for guessing, and by 267 K (50%; +255 K) in 8 of decomposition, or 126 K (24%; +37 K) with graphite, against 86 K. Temperatures outside 50 to 650 °C count as those ends, and without graphite 9 of the 15 precursors didn't decompose below 650 °C. Most of the processes that grew the metal burn the ligands of Ru, Rh or Ir, and none confirms the model's growth from a chloride, or of a silicide or an aluminide.", "Against the tabulated enthalpies of 26 whole reactions of 12 precursors (halides, carbonyls and RuO₄), for each molecule of precursor, the mean absolute error was 1.57 eV (47% of the mean size) in rev-vdW-DF2, 1.59 (47%) in r²SCAN+rVV10, 1.94 (57%) in optB88-vdW and 1.76 (52%) in RPBE. Every one was too far uphill in every method, so the methods' spread doesn't show this error. VASP repeated three of them in all but RPBE, and was a further 0.05 to 0.36 eV uphill (2% to 13% of the error). In rev-vdW-DF2, 93 differences between them of over 0.3 eV (5.1 on average) were 15% off, and 95% had the right sign. So rev-vdW-DF2 missed our pass mark (0.5 eV and 15%). For 3 that burn two precursors' ligands, the mean absolute error was 5.53 eV (8.9% of the mean size) in rev-vdW-DF2, 4.46 (7.1%) in r²SCAN+rVV10, 5.67 (9.1%) in optB88-vdW and 4.88 (7.8%) in RPBE. So rev-vdW-DF2 missed our pass mark (the same).", "Against 15 barriers of small molecules on Ru, Rh, Ir and NiAl, derived from measurements (three are those of functionals that match molecular beams, one of them RPBE), the mean absolute error was 0.41 eV (46% of the mean size) in rev-vdW-DF2, 0.50 (55%) in r²SCAN+rVV10, 0.35 (39%) in optB88-vdW and 0.16 (18%) in RPBE. On average rev-vdW-DF2 put the 7 from the gas 0.56 eV (77%) too low, the 5 splittings on the surface 0.29 eV (31%) too low and the 3 recombinations 0.28 eV (22%) too high. In rev-vdW-DF2, 29 differences between them of over 0.2 eV (0.87 on average) were 58% off, and 86% had the right sign. So rev-vdW-DF2 missed our pass mark (0.2 eV and 25%, with differences under 50% off and 85% right in sign). RPBE met it. Trends between faces are barely tested. No measured case had a halogen, a precursor or a large ligand, or was on Mo or a silicide.", "Against 9 binding energies of H, O and small molecules on Ru, Rh and Ir, derived from measurements, the mean absolute error was 0.33 eV (29% of the mean size) in rev-vdW-DF2, 0.49 (43%) in r²SCAN+rVV10, 0.33 (29%) in optB88-vdW and 0.29 (25%) in RPBE. In rev-vdW-DF2, all of them were too strong. RPBE's error is mostly that of NH₃ and two alkanes, which it binds too weakly or not at all. In rev-vdW-DF2, 7 differences between them of over 0.2 eV (0.61 on average) were 25% off, and 100% had the right sign. So rev-vdW-DF2 missed our pass mark (0.2 eV and 25%, with differences under 50% off and 85% right in sign). Trends between faces are barely tested. No measured case had a halogen, a precursor or a large ligand, or was on Mo or a compound."], "this_network": {"fragments": 41, "steps": {"with a saddle": 65, "with no saddle on their lowest proposed path": 2}, "layers": 11}, "how_steps_are_given": "Each functional's list is the reaction energy and the barrier (electronic, in eV), and log10 of the rate constant per second at 200, 300 and 400 °C. All are for the bare face, and count from reactants that lie apart, so crowding changes them. A rate is the constant times each reactant's coverage, and a landing's is for one site at its dose's pressure. The bonds and the prefactor are rev-vdW-DF2's, and the prefactor goes with the electronic barrier at 300 °C. The lists of fastest steps rank only scissions, chosen transfers and desorption, and not additions or most other reverse steps, which may be faster.", "cycle": {"simulation": "rev-vdW-DF2's at 200 °C", "outcome": "unlimited growth, with solid C favoured", "its last cycle's balance for each Mo atom, to two figures, without traces but with side reactions, which an endless supply of gas can make huge": "Mo(CO)6(g) + 2.2 HCOOH(g) → Mo(s) + 2.2 CO2(g) + 6 CO(g) + 2.2 H2(g)", "route": "One closed route along that cycle's net flows, for one unit of Mo. Others run beside it, so its net reaction needn't be the balance. On balance this route takes up no HCOOH.", "net": {"reaction": "Mo(CO)6(g) → Mo(s) + 6 CO(g)", "electronic energy, and free energy at 200, 300 and 400 °C with each gas at 1 bar, in eV": {"rev-vdW-DF2": [5.08, 1.32, 0.61, -0.1], "r²SCAN+rVV10": [5.26, 1.5, 0.79, 0.09], "optB88-vdW": [5.06, 1.31, 0.59, -0.11], "RPBE": [4.55, 0.79, 0.07, -0.63]}, "agreement": "The functionals agree on the sign at 300 °C, where they differ by up to 0.72 eV, or 140% of its mean size.", "by_other_methods": {"about": "Enthalpy at 298 K, partly from measurement. The gases and the solid's free atoms are in each method, in Gaussians, with rev-vdW-DF2's vibrations. The atoms condense by their elements' measured enthalpies of sublimation (CRC Handbook, 2000), and a compound forms from its elements in rev-vdW-DF2. It has no spin–orbit coupling, whose lowering of a heavy atom would put deposition further downhill. No rate or simulation uses it. Against the tabulated enthalpies of 12 reductions of gaseous halides and oxides by H₂, the mean absolute error was 0.46 eV (20% of the mean size) in ωB97M-V, 0.55 (23%) in ωB97M(2) and 0.35 (15%) in CCSD(T). So ωB97M-V missed our pass mark (0.5 eV and 15%). On the 26 reactions by which the slabs' methods were checked, the mean absolute error was 0.72 eV (21% of the mean size) in ωB97M-V, 0.85 (25%) in ωB97M(2) and 0.32 (9.4%) in CCSD(T). On the 3 that burn ligands, the mean absolute error was 1.68 eV (2.7% of the mean size) in ωB97M-V, 1.68 (2.7%) in ωB97M(2) and 0.32 (2.1%) in CCSD(T) (on the 1 that gave a value). No scored case had Rh or Ir.", "enthalpy_at_25_°C_eV": {"CCSD(T)": 2.57, "ωB97M-V": 2.15, "ωB97M(2)": 3.05}}}, "doses": [{"dose": "Mo(CO)6", "sum": "Mo(CO)6(g) → Mo(s) + 6 CO(g)", "steps": [{"step": "Mo(CO)6(g) → Mo(CO)6*", "rev-vdW-DF2": [-5.35, 0.0, 3.7, 3.7, 3.6], "r²SCAN+rVV10": [-5.97, 0.0, 3.7, 3.7, 3.6], "optB88-vdW": [-4.94, 0.0, 3.7, 3.7, 3.6], "RPBE": [-2.4, 0.0, 3.7, 3.7, 3.6]}, {"step": "Mo(CO)6* → Mo(CO)5* + CO*", "rev-vdW-DF2": [-1.11, 0.02, 12.4, 12.5, 12.5], "r²SCAN+rVV10": [-1.24, 0.0, 12.7, 12.7, 12.7], "optB88-vdW": [-0.99, 0.02, 12.4, 12.4, 12.5], "RPBE": [-0.91, 0.01, 12.5, 12.5, 12.5], "bonds_at_the_saddle": "Mo–C 2.39 Å", "log10_prefactor": 12.6}, {"step": "Mo(CO)5* → Mo(CO)4* + CO*", "rev-vdW-DF2": [-1.05, 0.18, 10.7, 11.1, 11.4], "r²SCAN+rVV10": [-1.3, 0.07, 11.9, 12.1, 12.2], "optB88-vdW": [-1.03, 0.1, 11.6, 11.9, 12.0], "RPBE": [-1.04, 0.0, 13.0, 13.1, 13.1], "bonds_at_the_saddle": "Mo–C 2.71 Å", "log10_prefactor": 12.7}, {"step": "Mo(CO)4* → Mo(CO)3* + CO*", "rev-vdW-DF2": [-0.54, 0.51, 6.9, 7.8, 8.5], "r²SCAN+rVV10": [0.49, 7.1, 8.0, 8.6], "optB88-vdW": [-0.45, 0.56, 6.4, 7.4, 8.1], "RPBE": [-0.28, 0.71, 4.8, 6.1, 7.0], "bonds_at_the_saddle": "Mo–C 2.82 Å", "log10_prefactor": 12.3}, {"step": "Mo(CO)3* → Mo(CO)2* + CO*", "rev-vdW-DF2": [-0.2, 0.42, 8.6, 9.4, 9.9], "r²SCAN+rVV10": [-0.15, 0.44, 8.3, 9.2, 9.8], "optB88-vdW": [-0.19, 0.4, 8.8, 9.5, 10.1], "RPBE": [-0.29, 0.35, 9.3, 10.0, 10.4], "bonds_at_the_saddle": "Mo–C 3.01 Å", "log10_prefactor": 13.0}, {"step": "Mo(CO)2* → Mo(CO)* + CO*", "rev-vdW-DF2": [0.27, 5.7, 6.9, 7.8], "r²SCAN+rVV10": [0.29, 0.67, 5.5, 6.8, 7.6], "optB88-vdW": [0.29, 0.62, 6.0, 7.2, 8.0], "RPBE": [0.34, 0.6, 6.2, 7.3, 8.1], "bonds_at_the_saddle": "Mo–C 2.92 Å", "log10_prefactor": 12.6}, {"step": "Mo(CO)* → Mo* + CO*", "rev-vdW-DF2": [0.22, 0.49, 8.0, 9.0, 9.7], "r²SCAN+rVV10": [0.35, 0.66, 6.2, 7.5, 8.4], "optB88-vdW": [0.16, 0.35, 9.5, 10.2, 10.7], "RPBE": [0.07, 0.07, 12.4, 12.6, 12.8], "bonds_at_the_saddle": "Mo–C 2.79 Å", "log10_prefactor": 13.3}, {"step": "CO* → CO(g)", "times": "6", "rev-vdW-DF2": [2.23, 2.23, -7.3, -3.2, -0.4], "r²SCAN+rVV10": [2.42, 2.42, -9.3, -4.9, -1.8], "optB88-vdW": [2.12, 2.12, -6.1, -2.3, 0.4], "RPBE": [1.59, 1.59, -0.5, 2.4, 4.4], "log10_prefactor": 16.4}, {"step": "Mo* → Mo(s)", "reaction_energy_eV": {"rev-vdW-DF2": -0.52, "r²SCAN+rVV10": -0.58, "optB88-vdW": -0.5, "RPBE": -0.5}}]}]}, "competing_reactions": {"fastest_steps_of_each_reactant_and_ligand": {"Mo(CO)6*": [{"step": "Mo(CO)6* → Mo(CO)5* + CO*", "values": "as above"}, {"step": "Mo(CO)6* → Mo(CO)6(g)", "rev-vdW-DF2": [5.35, 5.35, -37.9, -27.8, -20.7], "r²SCAN+rVV10": [5.97, 5.97, -44.5, -33.2, -25.3], "optB88-vdW": [4.94, 4.94, -33.5, -24.2, -17.7], "RPBE": [2.4, 2.4, -6.5, -1.9, 1.3], "log10_prefactor": 19.3}], "HCOOH*": [{"step": "HCOOH* → HCO* + OH*", "rev-vdW-DF2": [-1.83, 0.24, 10.8, 11.1, 11.4], "r²SCAN+rVV10": [-1.98, 0.25, 10.7, 11.0, 11.3], "optB88-vdW": [-1.85, 0.22, 11.0, 11.3, 11.6], "RPBE": [-1.63, 0.52, 7.7, 8.6, 9.3], "bonds_at_the_saddle": "C–O 1.73 Å", "log10_prefactor": 13.2}, {"step": "HCOOH* → COOH* + H*", "rev-vdW-DF2": [-0.6, 0.31, 10.7, 11.1, 11.4], "r²SCAN+rVV10": [-0.69, 0.3, 10.9, 11.2, 11.5], "optB88-vdW": [-0.58, 0.37, 10.1, 10.6, 10.9], "RPBE": [-0.54, 0.45, 9.2, 9.9, 10.3], "bonds_at_the_saddle": "C–H 1.41 Å", "log10_prefactor": 13.8}, {"step": "HCOOH* → CHOH* + O*", "rev-vdW-DF2": [-1.11, 0.4, 8.9, 9.5, 10.0], "r²SCAN+rVV10": [-1.12, 0.44, 8.4, 9.1, 9.7], "optB88-vdW": [-1.1, 0.39, 8.9, 9.6, 10.0], "RPBE": [-0.76, 0.89, 3.6, 5.2, 6.3], "bonds_at_the_saddle": "O–C 1.80 Å", "log10_prefactor": 13.0}, {"step": "HCOOH* → HCOOH(g)", "rev-vdW-DF2": [1.76, 1.76, -1.1, 2.1, 4.2], "r²SCAN+rVV10": [2.05, 2.05, -4.2, -0.5, 2.1], "optB88-vdW": [1.76, 1.76, -1.1, 2.1, 4.2], "RPBE": [1.07, 1.07, 6.3, 8.2, 9.5], "log10_prefactor": 17.5}], "CO*": [{"step": "CO* → C* + O*", "rev-vdW-DF2": [-1.35, 0.55, 7.0, 7.9, 8.6], "r²SCAN+rVV10": [-1.5, 0.56, 6.8, 7.8, 8.5], "optB88-vdW": [-1.36, 0.54, 7.1, 8.0, 8.7], "RPBE": [-1.21, 0.62, 6.2, 7.3, 8.1], "bonds_at_the_saddle": "C–O 1.81 Å", "log10_prefactor": 12.8}, {"step": "CO* → CO(g)", "values": "as above"}]}, "the_precursor_alone": {"about": "One dose and purge of the precursor on the clean face at 400 °C, in rev-vdW-DF2's simulation.", "gases_given_off_less_taken_up_per_nm2": {"CO(g)": 16000, "Mo(CO)6(g)": -2700, "CO2(g)": 0.024}, "left_on_each_nm2": {"O*": 5.4, "C*": 4.0, "C2*": 0.72}, "one_of_its_routes": "Mo(CO)6(g) → Mo(s) + 6 CO(g)", "steps": [{"step": "Mo(CO)6(g) → Mo(CO)6*", "values": "as above"}, {"step": "Mo(CO)6* → Mo(CO)5* + CO*", "values": "as above"}, {"step": "Mo(CO)5* → Mo(CO)4* + CO*", "values": "as above"}, {"step": "Mo(CO)4* → Mo(CO)3* + CO*", "values": "as above"}, {"step": "Mo(CO)3* → Mo(CO)2* + CO*", "values": "as above"}, {"step": "Mo(CO)2* → Mo(CO)* + CO*", "values": "as above"}, {"step": "Mo(CO)* → Mo* + CO*", "values": "as above"}, {"step": "CO* → CO(g)", "times": "6", "values": "as above"}, {"step": "Mo* → Mo(s)", "values": "as above"}]}, "by_thermodynamics": {"about": "Each reactant's most favourable overall reaction by itself or with the film, whatever its rate, among the calculated solids and this network's gases, by rev-vdW-DF2's free energy at 300 °C.", "Mo(CO)6": {"reaction": "14 Mo(s) + Mo(CO)6(g) → 6 Mo2C(s) + 3 MoO2(s)", "electronic energy, and free energy at 200, 300 and 400 °C with each gas at 1 bar, in eV": {"rev-vdW-DF2": [-12.88, -11.18, -10.78, -10.4], "r²SCAN+rVV10": [-13.41, -11.72, -11.31, -10.93], "optB88-vdW": [-13.02, -11.33, -10.93, -10.54], "RPBE": [-7.84, -6.15, -5.75, -5.36]}, "agreement": "The functionals agree on the sign at 300 °C, where they differ by up to 5.56 eV, or 57% of its mean size."}, "HCOOH": {"reaction": "3 Mo(s) + HCOOH(g) → Mo2C(s) + MoO2(s) + H2(g)", "electronic energy, and free energy at 200, 300 and 400 °C with each gas at 1 bar, in eV": {"rev-vdW-DF2": [-2.92, -2.76, -2.68, -2.61], "r²SCAN+rVV10": [-3.05, -2.89, -2.81, -2.74], "optB88-vdW": [-3.18, -3.03, -2.95, -2.87], "RPBE": [-1.71, -1.56, -1.48, -1.4]}, "agreement": "The functionals agree on the sign at 300 °C, where they differ by up to 1.47 eV, or 59% of its mean size."}}, "decomposition_in_the_gas": {"method": "Single points in Gaussian bases in our DFT code, on PBE0-D3(BJ) structures, for the single steps that a search with the learned potential OrbMol-v2 found likeliest. Saddles have transition-state theory's rates, and bonds that break without one a ceiling, from rejoining at every collision. The rates are for 10 Pa of the vapour in 100 Pa of N2, and are forward ones alone, so less is lost where the products rejoin. Surfaces, chains and routes of several steps aren't counted, and can be far faster. Against 5 measured rates of silanes' and aluminium alkyls' eliminations at high pressure, the rates were off by a mean factor of 18.1 in ωB97M-V, 19.8 in PBE0-D3(BJ) and 86.0 in r²SCAN-D4. As free-energy barriers, in ωB97M-V, 8 differences between them of over 0.2 eV (0.68 on average) were 29% off, and 100% had the right sign. So ωB97M-V missed our pass mark (tenfold, with differences under 50% off and 85% right in sign). No transition metal's rate was checked, nor the slowing at low pressure. These rates aren't in the simulation.", "Mo(CO)6": {"fastest_at_400_°C": "Mo(CO)6 → Mo(CO)5 + CO", "log10 of a ceiling on the calculated channels' forward rate per second at 200, 300 and 400 °C": {"ωB97M-V": [1.6, 4.4, 5.6], "PBE0-D3(BJ)": [0.0, 3.2, 5.1], "r²SCAN-D4": [0.0, 3.2, 5.1], "ωB97M(2)": [0.3, 3.5, 5.2], "CCSD(T)": [1.2, 4.1, 5.5]}}, "HCOOH": {"fastest_at_400_°C": "HCOOH → H2O + CO", "log10 of the calculated channels' forward rate per second at 200, 300 and 400 °C": {"ωB97M-V": [-18.4, -13.1, -9.4], "PBE0-D3(BJ)": [-18.0, -12.8, -9.1], "r²SCAN-D4": [-16.7, -11.7, -8.2], "ωB97M(2)": [-18.3, -13.0, -9.3], "CCSD(T)": [-18.4, -13.1, -9.3]}}}}, "simulated_growth": {"about": "Simulated every 25 °C. Growth is the metal's atoms a nm² in the last cycle, and counts from 0.15. It's unlimited, as in chemical vapour deposition, if it's over 30 or if a dose of the precursor by itself still deposits over a quarter as much after 200 to 1,900 s of it, on the shared steps, which lack any traps or routes that this cycle's add. That deposit may then still be changing, by tenfold or more. What one reactant deposits otherwise is named at about that share, and etching is a net loss of the metal. Such rates assume an endless supply of gas. Self-limited growth needn't be saturated, since the cycle may clear the residues that stop a reactant by itself. A window is where growth is self-limited, the metal's share of the deposit is within 9 at.% of the film's, the precursor doesn't go on depositing with its residues, and no foreign solid is named. One is named only if it's favoured at the end of every dose (in unlimited growth, of the precursor's), among the elements and the incomplete set of compounds, nearly all binary, that were calculated. The face also has to hold over one atom a nm² of each of its foreign elements, even if only in whole ligands, so a solid may be favoured within a window too. Of several, the one that gains most for each of its atoms is named, though another may be more stable. All four functionals put every checked deposition from a halide, a carbonyl or RuO4 too far uphill, by about half of its enthalpy's mean size, so a lack of growth, or etching, may be false even where they agree.", "doubt": "In the model all sites are alike, and each fragment and top has the best place that was found, so on this face every site can act as the step's edge, and the terraces have no paths of their own. The precursor's carbon has no sink in the model's main runs, so any that stays shuts the face, and limits the growth by assumption. A lack of deposition by the precursor alone, or a window's upper end, is therefore no sign that it's stable. In the other limit, if its carbon can also become graphite with no barrier, which may be too easy, the precursor alone first goes on depositing at 100 °C in rev-vdW-DF2. Only bare C atoms and chains become graphite, so any other fragments can jam the face, and delay that by over 100 K. Growth counts as self-limited at 175 to 200 °C in r²SCAN+rVV10; 200 °C in RPBE, though it's unlimited at a lower temperature. Only thresholds tell the two apart, so it may still rise in step with the dose. Near or below the simulated amounts of C* and O*, DFT's layers rebuild the face or react, so their saturation is unsure, and a real face may go on reacting.", "rev-vdW-DF2": {"outcomes": {"50 to 100 °C": "no growth of Mo, with solid C favoured", "125 to 150 °C": "no growth of Mo, with solid C favoured; the precursor by itself deposits more if its residues can form Mo2C", "175 °C": "no growth of Mo, with solid C favoured", "200 to 225 °C": "unlimited growth, with solid C favoured", "250 °C": "unlimited growth, with solid MoC favoured", "275 to 650 °C": "unlimited growth, with solid C favoured"}, "°C": [100, 150, 200, 250, 300, 350, 400], "Mo in a cycle": [0.057, 0, 0.62, 6300, 57000, 77000, 69000], "Mo from the precursor alone, with no sink for its carbon": [0.24, 1.0, 1.3, 24, 130, 520, 1500], "the same if its residues can form solids": [0.24, 2.9, 0.42, 0.23, 0.17, 0.13, 0.099], "Mo from the precursor alone, if its residues can form solids, and its carbon graphite, with no barrier": [0.24, 2.9, 0.42, 0.23, 0.17, 0.13, 0.099], "still_changing_in_the_last_cycle": "100 and 175 to 225 °C", "earlier_cycles_that_did_grow_where_the_last_doesn't,_if_ten_or_more": {"125 °C": 19}, "C left in broken ligands by its first dose": [1.9, 5.9, 6.0, 6.3, 6.0, 5.8, 5.4], "at_175_°C_where_the_cycles_give_no_growth": {"left_on_each_nm2": {"O*": 12, "C*": 8.8, "H*": 2.8, "C2*": 0.91}, "most_limiting_step": "2 C* → C2*, in the dose and purge of HCOOH. Its barrier on the bare face is 1.32 eV. Made ten times faster both ways, it raises the growth a few cycles later from 0.022 to 0.22, the most of 13 tried that pile up no residue. Over the last 20 of 200 more cycles the mean growth is 0.86 with that haste, and 0.11 without."}}, "r²SCAN+rVV10": {"outcomes": {"50 to 125 °C": "no growth of Mo, with solid C favoured", "150 °C": "unlimited growth, with solid C favoured; the precursor by itself deposits more if its residues can form Mo2C", "175 to 200 °C": "self-limited growth, with solid C favoured; the precursor by itself deposits more if its residues can form Mo2C", "225 °C": "unlimited growth, with solid C favoured; the precursor by itself deposits more if its residues can form Mo2C", "250 °C": "unlimited growth, with solid C favoured", "275 to 300 °C": "unlimited growth, with solid MoO2 favoured", "325 to 650 °C": "unlimited growth, with solid C favoured"}, "°C": [100, 150, 200, 250, 300, 350, 400], "Mo in a cycle": [0.019, 0.26, 2.7, 380, 5000, 38000, 100000], "Mo from the precursor alone, with no sink for its carbon": [0.009, 0.44, 0.4, 2.2, 38, 220, 730], "the same if its residues can form solids": [0.0077, 1.3, 14, 12, 3.7, 1.3, 0.57], "Mo from the precursor alone, if its residues can form solids, and its carbon graphite, with no barrier": [0.0077, 1.3, 14, 12, 3.7, 1.3, 0.57], "still_changing_in_the_last_cycle": "175 to 225 °C", "C left in broken ligands by its first dose": [1.4, 2.5, 5.7, 5.8, 6.4, 6.3, 6.1], "at_125_°C_where_the_cycles_give_no_growth": {"left_on_each_nm2": {"O*": 15, "H*": 11, "C*": 6.1, "C2*": 1.2}, "most_limiting_step": "CO* → CO(g), in the dose and purge of Mo(CO)6. Its barrier on the bare face is 2.42 eV. Made ten times faster both ways, it raises the growth a few cycles later from 0.14 to 0.35, the most of 11 tried that pile up no residue. Over the last 20 of 200 more cycles the mean growth is 0.33 with that haste, and 0.15 without."}}, "optB88-vdW": {"outcomes": {"50 to 75 °C": "no growth of Mo, with solid C favoured", "100 °C": "no growth of Mo, with solid C favoured; the precursor by itself deposits more if its residues can form MoO2", "125 to 175 °C": "no growth of Mo, with solid C favoured; the precursor by itself deposits more if its residues can form Mo2C", "200 °C": "self-limited growth, with solid C favoured; the precursor by itself deposits more if its residues can form Mo2C", "225 °C": "unlimited growth, with solid MoO2 favoured", "250 to 650 °C": "unlimited growth, with solid C favoured"}, "°C": [100, 150, 200, 250, 300, 350, 400], "Mo in a cycle": [0, 0, 19, 16000, 110000, 52000, 41000], "Mo from the precursor alone, with no sink for its carbon": [0.2, 0.27, 0.37, 10, 74, 300, 1300], "the same if its residues can form solids": [1.7, 35, 630, 320, 73, 20, 7.2], "Mo from the precursor alone, if its residues can form solids, and its carbon graphite, with no barrier": [1.7, 35, 630, 320, 73, 20, 7.2], "still_changing_in_the_last_cycle": "200 °C", "C left in broken ligands by its first dose": [2.2, 5.7, 6.4, 6.1, 5.9, 5.9, 5.3], "at_175_°C_where_the_cycles_give_no_growth": {"left_on_each_nm2": {"O*": 12, "C*": 8.9, "H*": 0.94, "C2*": 0.76}}}, "RPBE": {"outcomes": {"50 °C": "no growth of Mo, with solid Mo2C favoured; the precursor by itself deposits more if its residues can form Mo2C", "75 to 175 °C": "unlimited growth, with solid C favoured; the precursor by itself deposits more if its residues can form Mo2C", "200 °C": "self-limited growth, with solid C favoured; the precursor by itself deposits more if its residues can form Mo2C", "225 °C": "unlimited growth, with solid C favoured", "250 to 650 °C": "unlimited growth, with solid Mo2C favoured"}, "°C": [100, 150, 200, 250, 300, 350, 400], "Mo in a cycle": [1.4, 0.42, 7.3, 37, 82000, 61000, 46000], "Mo from the precursor alone, with no sink for its carbon": [12, 1.1, 1.1, 13, 98, 250, 370], "the same if its residues can form solids": [140, 7.6, 4.2, 2.7, 2.0, 1.6, 1.7], "Mo from the precursor alone, if its residues can form solids, and its carbon graphite, with no barrier": [140, 7.6, 4.2, 2.7, 2.0, 1.6, 1.7], "still_changing_in_the_last_cycle": "100 to 150 and 225 °C", "C left in broken ligands by its first dose": [3.9, 3.8, 5.0, 4.9, 4.8, 4.5, 3.7], "at_50_°C_where_the_cycles_give_no_growth": {"left_on_each_nm2": {"O*": 9.5, "C*": 8.9, "H*": 8.2}, "most_limiting_step": "Mo(CO)2* → Mo(CO)* + CO*, in the dose and purge of Mo(CO)6. Its barrier on the bare face is 0.60 eV. Made ten times faster both ways, it raises the growth a few cycles later from 0.026 to 0.14, the most of 11 tried that pile up no residue. Over the last 20 of 200 more cycles the mean growth is 0.12 with that haste, and 0.023 without."}}, "rev-vdW-DF2, if every adsorbate crowds every other": {"50 to 75 °C": "no growth of Mo, with solid C favoured", "100 °C": "unlimited growth, with solid C favoured", "125 to 150 °C": "unlimited growth, with solid C favoured; the precursor by itself deposits more if its residues can form Mo2C", "175 to 275 °C": "unlimited growth, with solid C favoured", "300 °C": "unlimited growth", "325 to 375 °C": "no growth of Mo", "400 to 650 °C": "no growth of Mo, with solid MoO2 favoured"}}, "one_simulated_cycle": {"about": "Cycle 100 of rev-vdW-DF2's simulation at 200 °C, on each nm². Only the largest amounts are given.", "doses": [{"dose": "Mo(CO)6", "gases_given_off_less_taken_up": {"CO(g)": 3.7, "Mo(CO)6(g)": -0.62, "H2(g)": 0.23}, "left_after_its_purge": {"O*": 13, "C*": 6.8, "C2*": 2.2, "H*": 1.1}}, {"dose": "HCOOH", "gases_given_off_less_taken_up": {"HCOOH(g)": -1.4, "CO2(g)": 1.4, "H2(g)": 1.2, "CO(g)": 0.0067}, "left_after_its_purge": {"O*": 13, "C*": 6.8, "C2*": 2.2, "H*": 1.5}}], "atoms_still_piling_up_in_each_cycle": {"O": 0.015, "C": 0.0078}}, "simulated_window_up_to_400_°C": {"rev-vdW-DF2": "none", "r²SCAN+rVV10": "none", "optB88-vdW": "none", "RPBE": "none", "agreement": "No functional has one.", "rev-vdW-DF2, if every adsorbate crowds every other": "none", "self-limited growth, without the window's other conditions": {"rev-vdW-DF2": "none", "r²SCAN+rVV10": "175 to 200 °C", "optB88-vdW": "200 °C", "RPBE": "200 °C"}}}